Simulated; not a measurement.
{"formula": "RbCaFe4As4", "space_group": "P4/mmm", "property": "relaxed structure and formation energy", "method": {"name": "r²SCAN", "program": "dft", "known_error": "On magnetic metals in our tests, it missed measured formation enthalpies by 0.08 eV per atom and volumes by 2% on average. Its competing phases and elements may have used any of our builds. Put on one zero, their energies agreed within 0.13 meV per atom in nine of ten, but about one magnetic run in fifty ended in another state."}, "notes": ["A learned potential took the relaxation's first steps, and DFT finished it. No distortion of lower symmetry was looked for, except any that an order of spins or orbitals brings, so the crystal may be unstable against one.", "The hull is built from a list of measured and predicted phases of these elements, in the same method. Most of those were relaxed by a learned potential and then loosely by DFT, which in a few left the potential's cell as it was.", "In our tests the cohesive energies of 22 transition metals missed by 0.4 eV per atom on average, and a compound carries its elements' errors in proportion.", "The states at the Fermi level are averaged over about 0.1 eV.", "A label such as As1 counts that element's sites, in the structure's order.", "Our list of phases has no other structure of this formula, so none was compared.", "r²SCAN puts the magnetic metals Cr, Fe and Co too low in energy beside many of their compounds, so one that has been made can seem unstable, most of all where that element is among its competing phases. In our tests, the formation energies of CoSb, Co₂P, Zr₂Co, HfCo₂, FeGe, FeSi and Cr₃Si lay about 0.1 to 0.2 eV per atom above measured ones, but those of Pt's alloys with Cr or Fe (CrPt₃, FePt, FePt₃ and Fe₃Pt) lay about as far below.", "In square sheets of Fe in tetrahedra, r²SCAN gives moments that are too large, and often a gap. Real crystals with such sheets are mostly metals, with smaller moments or, as in FeSe and LiFeAs, no magnetic order.", "r²SCAN can give a metal moments that are too large, or that the real one lacks, and can choose the wrong order."], "caution": "Some of these results are doubtful; see the notes after them.", "structure": {"cell": {"a": 3.911, "c": 13.468}, "sites": [["Rb", "1a", 0, 0, 0], ["Ca", "1d", 0.5, 0.5, 0.5], ["Fe", "4i", 0, 0.5, 0.272], ["As", "2g", 0, 0, 0.3804], ["As", "2h", 0.5, 0.5, 0.1669]], "relaxed_in": "r²SCAN", "before_relaxation": {"source": "a calculated one from the Materials Project", "space_group": "P4/mmm", "cell": {"a": 3.939, "c": 12.256}, "sites": [["Rb", "1a", 0, 0, 0], ["Ca", "1d", 0.5, 0.5, 0.5], ["Fe", "4i", 0, 0.5, 0.28], ["As", "2g", 0, 0, 0.3763], ["As", "2h", 0.5, 0.5, 0.1785]]}}, "values": {"formation_energy_eV_per_atom": -0.468, "energy_above_hull_meV_per_atom": 25, "cohesive_energy_eV_per_atom": 3.76, "band_gap_eV": 0.0, "states_at_fermi_level_per_eV_per_atom": 0.56, "unenhanced_sommerfeld_coefficient_mJ_per_K2_per_mol_of_atoms": 1.32, "density_g_per_cm3": 5.23, "volume_Å3_per_atom": 20.6, "magnetic_order": "antiferromagnetic", "kind_of_order_is_decided_in_this_method": true, "net_moment_μB_per_formula_unit": 0.0, "dimensions_of_bonding": 3, "is_polar": false, "nearest_neighbours_Å": {"Fe–As": 2.41, "Ca–As": 3.2, "Rb–As": 3.56}, "neighbours": {"Rb": "8 As at 3.56 Å [RbAs₈ cube]", "Ca": "8 As at 3.20 Å [CaAs₈ cube]", "Fe": "4 As (2 at 2.41 and 2 at 2.44 Å) and 4 Fe at 2.77 Å [FeAs₄ tetrahedron]", "As1": "4 Fe at 2.44 Å and 4 Ca at 3.20 Å", "As2": "4 Fe at 2.41 Å and 4 Rb at 3.56 Å"}, "shortest_distances_of_other_pairs_Å": {"Ca–Fe": 3.64, "Rb–Rb": 3.91, "Ca–Ca": 3.91}, "lowest_mixture_of_other_formulas": [{"formula": "RbFe2As2", "space_group": "I4/mmm", "share_of_atoms": 0.5, "formation_energy_eV_per_atom": -0.396, "structure_is_from": "the Materials Project"}, {"formula": "CaFeAs2", "space_group": "P2_1/m", "share_of_atoms": 0.369, "formation_energy_eV_per_atom": -0.736, "structure_is_from": "our own calculations"}, {"formula": "Fe14As", "space_group": "P-1", "share_of_atoms": 0.115, "formation_energy_eV_per_atom": -0.029, "structure_is_from": "our own calculations"}, {"formula": "CaAs", "space_group": "P-62m", "share_of_atoms": 0.015, "formation_energy_eV_per_atom": -1.288, "structure_is_from": "the Materials Project"}], "energy_above_that_mixture_meV_per_atom": 25}, "measured": ["Measured: band gap 0 eV (1144, a metal, no gap)."], "notes_on_the_results": {"notes": ["Through its 8 As, Ca shares faces with 4 Ca, edges with 4 Ca and 8 Fe, and corners with 16 Fe. Through its 4 As, Fe shares edges with 2 Ca and 4 Fe, and corners with 4 Ca and 4 Fe (Fe–As–Fe 106 to 108°). That count leaves out Rb.", "The formation energy is relative to bcc Rb, fcc Ca, ferromagnetic bcc Fe and black As (not its usual form).", "In its magnetic order, a distortion strains the crystal by up to 1.7%, which is averaged out in the structure that is given."]}, "run_times": {"relaxation_and_ground_state": ["r²SCAN single point, 21 runs (10 atoms): from 12 s (243 k-points, light settings) to 36 s (243 k-points, spin-polarised, light settings) on 4 vCPUs (AMD EPYC), summing to 8.1 min.", "r²SCAN single point, 18 runs (spin-polarised): from 8 s (20 atoms, 100 k-points, light settings) to 29 s (20 atoms, 240 k-points) on 16 vCPUs (AMD EPYC), summing to 4.3 min.", "r²SCAN relaxation, 10 runs: from 12 s (10 atoms, 196 k-points, spin-polarised, 2 steps) to 37 s (20 atoms, 100 k-points, spin-polarised, 7 steps) on 16 vCPUs (AMD EPYC), summing to 4.1 min.", "r²SCAN relaxation (10 atoms, 196 k-points, 2 steps): 16 s on 4 vCPUs (AMD EPYC).", "r²SCAN single point with band energies (20 atoms, 240 k-points, bands at 140 k-points, spin-polarised): 68 s on 16 vCPUs (AMD EPYC).", "Together these used 3.1 vCPU-hours."]}}